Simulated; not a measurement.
{"material": "amorphous Hf₀.₆Ti₀.₄O₁.₄₅N₀.₃₆ on GaN", "family": "amorphous insulators on GaN and silicon carbide", "design": {"channel": "GaN", "host": "Hf", "guest": "Ti", "share": 0.4, "nitrogen": 0.2}, "what": "one cell of amorphous Hf₀.₆Ti₀.₄O₁.₄₅N₀.₃₆", "formula": "Hf22Ti15N14O53", "method": "Quenched from the melt with the learned potential PET-MAD, which also gave the vibrations, and relaxed with its cell in r²SCAN (our DFT code). The gap with vibrations is from one snapshot, so its difference from the gap at rest is noisy. A gap is at Γ. It passes over one filled level for every 20 anions, and up to as many empty ones that are spread over fewer than ten atoms. The optical permittivity is from r²SCAN in VASP.", "check_against_measurements": {"summary": "Barriers for holes were compared with 18 photoemission values from three groups, mostly of simple oxides on GaN. A change of insulator within one group's values was 0.63 eV off, against 1.03 eV for predicting no change, but among the metal oxides alone it was hardly better than predicting no change. Barriers for electrons failed the same check (1.6 eV off, no better than no change), and oxynitrides, the interface's own dipole and the other properties are unchecked.", "properties": {"barrier for holes": {"bar": "missed, with an error in a change of 0.63 eV, where 0.5 was allowed and predicting no change gives 1.03", "least_change_taken_as_resolved": "0.65 eV"}}, "failed": {"barrier for electrons": "an error in a change of 1.63 eV, against a bar of 0.50 and 1.60 for predicting no change"}}, "known_limit": "Against 12 measured cases on GaN and SiC, ten of this method's conduction edges were within about 0.8 eV, as often high as low. MgO's was about 3 eV too low, and that of an oxide of Al and Ti 1.5 eV too high. So a change in the barrier for electrons between insulators was no better than predicting none.", "caveats": ["By our own rule, a cell is partly crystallised if its cations' strongest Bragg peak is over half a perfect crystal's. Glassy ones have 0.15 to 0.4 of it, and some lie between.", "The hybrid's gaps of these glasses can miss those of real films by about 2 eV either way. Silica's is 9.9 eV against a measured 8.9 (Afanas'ev and Stesmans, 2000), and MgO's barriers on GaN are 2.3 eV for holes and 0.1 for electrons, against a measured 1.2 and 2.8 (Supardan and colleagues, 2019)."], "quench_ps": 13.8, "partly_crystallised": false, "density_g_cm3": 7.215, "optical_permittivity_zz": 5.094, "gap_ev": {"r2scan": 3.041, "hse06": 4.064, "dielectric_dependent_pbe0": 4.36, "dielectric_dependent_pbe0_with_vibrations": 3.993}, "cations": {"Hf": {"anions_around": 6.273, "median_bond_angstrom": 2.122}, "Ti": {"anions_around": 5.467, "median_bond_angstrom": 1.931}}, "largest_force_left_ev_angstrom": 0.053, "structure_from_learned_potential": {"lattice_angstrom": [[10.915, 0.0, 0.0], [0.0, 10.915, 0.0], [0.0, 0.0, 10.915]], "sites_fractional": [["O", 0.245, 0.1454, 0.9976], ["Hf", 0.3596, 0.5772, 0.2451], ["Hf", 0.1519, 0.2729, 0.6446], ["O", 0.6296, 0.5291, 0.9914], ["Hf", 0.7739, 0.9358, 0.7929], ["O", 0.4835, 0.9651, 0.4732], ["O", 0.6625, 0.784, 0.1979], ["Hf", 0.7976, 0.5205, 0.6471], ["O", 0.8835, 0.8163, 0.8972], ["O", 0.29, 0.5107, 0.4151], ["Hf", 0.3107, 0.3102, 0.0572], ["O", 0.77, 0.0112, 0.97], ["N", 0.7234, 0.3055, 0.9592], ["O", 0.6739, 0.5617, 0.2261], ["Ti", 0.1099, 0.5571, 0.4925], ["Hf", 0.6454, 0.9428, 0.1044], ["O", 0.4236, 0.4772, 0.6873], ["O", 0.8872, 0.7147, 0.6629], ["Hf", 0.8265, 0.1488, 0.2452], ["O", 0.2374, 0.5879, 0.6265], ["O", 0.3675, 0.4449, 0.9253], ["Hf", 0.3359, 0.0445, 0.578], ["O", 0.5349, 0.4694, 0.4782], ["O", 0.0308, 0.0416, 0.9399], ["N", 0.3403, 0.9295, 0.7248], ["O", 0.6397, 0.1003, 0.208], ["O", 0.4288, 0.7239, 0.5933], ["O", 0.1814, 0.1008, 0.69], ["O", 0.337, 0.248, 0.5732], ["O", 0.832, 0.9676, 0.1849], ["Ti", 0.5817, 0.6673, 0.0844], ["Ti", 0.842, 0.1957, 0.9277], ["Ti", 0.6873, 0.4298, 0.3918], ["O", 0.8871, 0.7475, 0.3279], ["O", 0.0088, 0.9591, 0.4267], ["N", 0.6189, 0.1436, 0.5897], ["O", 0.2315, 0.1161, 0.4107], ["Ti", 0.9807, 0.7109, 0.8043], ["O", 0.4382, 0.6985, 0.3617], ["Hf", 0.5618, 0.375, 0.8791], ["O", 0.9573, 0.2282, 0.3446], ["O", 0.3692, 0.1686, 0.2009], ["N", 0.2797, 0.8878, 0.9711], ["N", 0.5025, 0.2414, 0.3953], ["O", 0.4946, 0.2801, 0.0314], ["Ti", 0.3972, 0.8618, 0.3564], ["Hf", 0.8121, 0.1427, 0.5885], ["O", 0.9636, 0.2923, 0.8457], ["Ti", 0.4062, 0.5645, 0.5392], ["Hf", 0.3447, 0.0031, 0.1079], ["Hf", 0.5269, 0.3056, 0.6079], ["O", 0.7951, 0.122, 0.7728], ["Ti", 0.5937, 0.0954, 0.435], ["Ti", 0.0298, 0.4367, 0.8804], ["N", 0.781, 0.3442, 0.5053], ["Hf", 0.2977, 0.2832, 0.3652], ["O", 0.4809, 0.9325, 0.2238], ["O", 0.1365, 0.3787, 0.006], ["Ti", 0.9575, 0.3459, 0.4571], ["Ti", 0.7362, 0.7021, 0.3332], ["N", 0.082, 0.7167, 0.5031], ["N", 0.6055, 0.8815, 0.7413], ["O", 0.6651, 0.4027, 0.7174], ["N", 0.922, 0.2143, 0.0909], ["Ti", 0.1516, 0.9783, 0.3549], ["Hf", 0.1794, 0.9785, 0.835], ["O", 0.9322, 0.4888, 0.06], ["O", 0.9823, 0.4858, 0.5831], ["Hf", 0.5448, 0.2542, 0.208], ["O", 0.088, 0.0282, 0.1818], ["O", 0.1682, 0.4043, 0.769], ["Hf", 0.9536, 0.921, 0.0533], ["Hf", 0.0688, 0.4503, 0.1777], ["O", 0.9789, 0.2292, 0.594], ["Hf", 0.7609, 0.435, 0.0904], ["Hf", 0.2262, 0.7111, 0.0108], ["Hf", 0.232, 0.7788, 0.6265], ["O", 0.9057, 0.5395, 0.8111], ["O", 0.7657, 0.0817, 0.415], ["N", 0.4145, 0.6708, 0.0954], ["O", 0.4806, 0.2546, 0.7756], ["Hf", 0.4516, 0.8588, 0.8652], ["O", 0.147, 0.3443, 0.4767], ["N", 0.2594, 0.8978, 0.479], ["Ti", 0.2986, 0.5297, 0.7974], ["N", 0.721, 0.3283, 0.2443], ["N", 0.172, 0.2927, 0.2096], ["O", 0.0647, 0.781, 0.0635], ["O", 0.0116, 0.4852, 0.3484], ["Hf", 0.9163, 0.8196, 0.5018], ["O", 0.4021, 0.4017, 0.2181], ["O", 0.6056, 0.7938, 0.9756], ["O", 0.7638, 0.5703, 0.4522], ["O", 0.1927, 0.5855, 0.1674], ["Ti", 0.5971, 0.7781, 0.6088], ["O", 0.7073, 0.8037, 0.4733], ["O", 0.1293, 0.6049, 0.8839], ["Ti", 0.0868, 0.1734, 0.0963], ["O", 0.8555, 0.9585, 0.6237], ["O", 0.6573, 0.6406, 0.6653], ["O", 0.4938, 0.9983, 0.9944], ["O", 0.2631, 0.8873, 0.2452], ["O", 0.3488, 0.6888, 0.8423], ["N", 0.1019, 0.8269, 0.7567]]}, "structure_after_r2scan": {"lattice_angstrom": [[10.755, -0.003, -0.109], [-0.003, 11.147, -0.221], [-0.109, -0.221, 10.926]], "sites_fractional": [["O", 0.2427, 0.1477, 0.0001], ["Hf", 0.3739, 0.577, 0.251], ["Hf", 0.1658, 0.2737, 0.6409], ["O", 0.628, 0.5287, 0.9843], ["Hf", 0.78, 0.9366, 0.7909], ["O", 0.4836, 0.9776, 0.4655], ["O", 0.6687, 0.7812, 0.1936], ["Hf", 0.7934, 0.5193, 0.6456], ["O", 0.8859, 0.8171, 0.8948], ["O", 0.2869, 0.5384, 0.4164], ["Hf", 0.3069, 0.3157, 0.0557], ["O", 0.7673, 0.0096, 0.9677], ["N", 0.7149, 0.3041, 0.9694], ["O", 0.6491, 0.5617, 0.2185], ["Ti", 0.1075, 0.5599, 0.4912], ["Hf", 0.6496, 0.9378, 0.1048], ["O", 0.41, 0.4688, 0.6926], ["O", 0.8827, 0.7163, 0.6598], ["Hf", 0.829, 0.1497, 0.2446], ["O", 0.2289, 0.5928, 0.6355], ["O", 0.3647, 0.4449, 0.9259], ["Hf", 0.3386, 0.0393, 0.5806], ["O", 0.5252, 0.4683, 0.4864], ["O", 0.0303, 0.0351, 0.9365], ["N", 0.341, 0.9272, 0.7227], ["O", 0.642, 0.1025, 0.2025], ["O", 0.4264, 0.7195, 0.5948], ["O", 0.1893, 0.1059, 0.6934], ["O", 0.3454, 0.2398, 0.5626], ["O", 0.8346, 0.9675, 0.1835], ["Ti", 0.5799, 0.6677, 0.0785], ["Ti", 0.8345, 0.196, 0.9315], ["Ti", 0.6792, 0.4156, 0.3964], ["O", 0.876, 0.7299, 0.3318], ["O", 0.0051, 0.9476, 0.4171], ["N", 0.6267, 0.1475, 0.5884], ["O", 0.2268, 0.112, 0.4068], ["Ti", 0.9814, 0.713, 0.7995], ["O", 0.46, 0.7118, 0.3561], ["Hf", 0.5547, 0.3728, 0.8798], ["O", 0.962, 0.2255, 0.3477], ["O", 0.3725, 0.1676, 0.2056], ["N", 0.278, 0.8892, 0.9689], ["N", 0.5207, 0.2535, 0.3913], ["O", 0.4864, 0.2767, 0.0258], ["Ti", 0.4049, 0.865, 0.3503], ["Hf", 0.8218, 0.1392, 0.5914], ["O", 0.9495, 0.2993, 0.8554], ["Ti", 0.399, 0.5588, 0.5536], ["Hf", 0.3456, 0.0041, 0.1086], ["Hf", 0.532, 0.307, 0.6074], ["O", 0.8002, 0.119, 0.7736], ["Ti", 0.5992, 0.102, 0.4312], ["Ti", 0.0235, 0.4382, 0.8815], ["N", 0.7821, 0.346, 0.511], ["Hf", 0.301, 0.2688, 0.3623], ["O", 0.487, 0.9342, 0.2201], ["O", 0.1368, 0.3888, 0.006], ["Ti", 0.96, 0.3469, 0.459], ["Ti", 0.7197, 0.6945, 0.3344], ["N", 0.0815, 0.7174, 0.5006], ["N", 0.6087, 0.8793, 0.7397], ["O", 0.6617, 0.4054, 0.7223], ["N", 0.922, 0.204, 0.0905], ["Ti", 0.1519, 0.9695, 0.3542], ["Hf", 0.1803, 0.9812, 0.8324], ["O", 0.928, 0.4896, 0.0636], ["O", 0.9779, 0.4916, 0.5781], ["Hf", 0.5491, 0.2538, 0.1989], ["O", 0.0937, 0.0272, 0.1804], ["O", 0.159, 0.4045, 0.7683], ["Hf", 0.9575, 0.9219, 0.0525], ["Hf", 0.0729, 0.4565, 0.1779], ["O", 0.9873, 0.2352, 0.5948], ["Hf", 0.7546, 0.4419, 0.0937], ["Hf", 0.2288, 0.7175, 0.0202], ["Hf", 0.2318, 0.7795, 0.6228], ["O", 0.9068, 0.544, 0.8066], ["O", 0.7714, 0.0829, 0.4137], ["N", 0.4128, 0.6723, 0.1001], ["O", 0.4786, 0.2519, 0.7688], ["Hf", 0.452, 0.8587, 0.8659], ["O", 0.157, 0.3497, 0.4778], ["N", 0.2622, 0.8962, 0.4764], ["Ti", 0.29, 0.5352, 0.8059], ["N", 0.7251, 0.332, 0.2433], ["N", 0.1713, 0.2959, 0.2074], ["O", 0.065, 0.7834, 0.0732], ["O", 0.0113, 0.4783, 0.348], ["Hf", 0.9133, 0.8157, 0.4988], ["O", 0.4027, 0.4003, 0.2188], ["O", 0.603, 0.7934, 0.9739], ["O", 0.7464, 0.5634, 0.4489], ["O", 0.2006, 0.586, 0.1743], ["Ti", 0.5977, 0.7698, 0.6108], ["O", 0.7038, 0.799, 0.4765], ["O", 0.1332, 0.6081, 0.8894], ["Ti", 0.0899, 0.1694, 0.1026], ["O", 0.8593, 0.9595, 0.6203], ["O", 0.653, 0.6361, 0.6706], ["O", 0.4941, 0.9976, 0.9955], ["O", 0.2672, 0.886, 0.2397], ["O", 0.3551, 0.6879, 0.8488], ["N", 0.1008, 0.8285, 0.7538]]}, "run_times": ["r²SCAN and HSE06 on the channel's crystal in our DFT code (4 atoms): 11 s on 16 vCPUs (Intel Xeon).", "melt, quench and vibrations of the glass with PET-MAD, 6 runs (104 atoms): 2,170 to 2,314 s each on 4 vCPUs (AMD EPYC).", "r²SCAN relaxation of the glass in our DFT code, 6 runs (104 atoms): 270 to 651 s each on 16 vCPUs (AMD EPYC, Intel Xeon).", "levels of the glass in our DFT code, once with HSE06 and twice with dielectric-dependent PBE0, 6 runs (104 atoms): 491 to 787 s each on 16 vCPUs (AMD EPYC).", "melt and quench of the insulator on the channel with PET-MAD, 10 runs (289 atoms): 822 to 1,958 s each on 16 vCPUs (AMD EPYC, Intel Xeon).", "r²SCAN relaxation of the stack in our DFT code, 10 runs (379 atoms): 500 to 854 s each on 16 vCPUs (AMD EPYC, Intel Xeon)."]}